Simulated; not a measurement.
{"material": "amorphous Sb₂₉Ge₂₁S₅₀", "family": "selector and phase-change alloys", "design": {"base": "S", "second": "Ge", "second_percent": 21, "third": "Sb", "third_percent": 29, "fourth": null, "fourth_percent": 0}, "nominal_atomic_percent": {"Ge": 21.0, "S": 50.0, "Sb": 29.0}, "method": "One cell of this glass, which learned potentials quenched from the melt and DFT then relaxed. One cell's values scatter about the glass's. The melts were cooled under a load, which was chosen to bring six trial glasses near their measured densities. So fast a quench leaves more disorder than a real glass has, and the composition may really crystallise or unmix. VASP then calculated the cells in r²SCAN+rVV10 at one k-point, without spin. A cell counts as relaxed if no force is over 0.15 eV/Å. A learned potential proposes how the ions follow a strain or a field, and directions in which it slides are pinned. That can leave one cell's modulus a fifth too high. The moduli are Voigt's averages, an upper bound. Neighbours are counted within 0.4 Å of the sum of their covalent radii but not across four-membered rings, and their means are over the atoms. The mean bond length averages each kind of bond's median. The formation energy is from the elements' crystals and molecules, whose runs had their own cutoff and k-meshes, with no correction. The electrons' responses are plain r²SCAN's. The spectrum is of independent electrons on a finer mesh, with the empty bands raised by HSE06's shift. Tauc's line is fitted where α is 100,000 to 400,000 per cm. The index is at 1550 nm, from that spectrum alone. The index leaves out the defects' absorption, below the Tauc gap or under 0.25 eV in r²SCAN. A nearly gapless cell's index can be a fifth from the others'.", "check_against_measurements": {"summary": "Against measurements on chalcogenide films and glasses, this method's mean error, and its root-mean-square error in a change, were: density 3% low and 4% (32 cases, and 1 with no value); Young's modulus 14% low and 20% (32 cases); index 7% high and 11% (18 cases); dielectric constant κ 4% high and 24% (8 cases, and 2 with no value); Tauc gap 22% low and 29% (27 cases). Over amorphous materials of all sorts, they were 1% high and 2% for 50 bond lengths, and 1% high and 13% for 53 coordination numbers. Between like materials the Tauc gap did no better than predicting no change. There were too few cases to judge dielectric constant κ. No formation energy or thermal conductivity was compared.", "properties": {"density": {"bar": "met", "least_change_taken_as_resolved": "10%"}, "Young's modulus": {"bar": "missed, with an error in a change of 20%, against a bar of 13% and 44% for predicting no change", "least_change_taken_as_resolved": "22%"}, "refractive index": {"bar": "missed, with an error in a change of 11%, against a bar of 3.5% and 22% for predicting no change", "least_change_taken_as_resolved": "13%"}, "mean bond length": {"bar": "missed, with an error in a change of 2.7% among films, against a bar of 2% and 22% for predicting no change", "least_change_taken_as_resolved": "4%"}, "mean coordination number": {"bar": "missed, with an error in a change of 13% (15% among films), against a bar of 10% and 69% for predicting no change", "least_change_taken_as_resolved": "17%"}}, "failed": {"Tauc gap, between like materials": "an error in a change of 29%, against a bar of 9% and 24% for predicting no change"}}, "atoms_in_the_cell": {"Ge": 21, "S": 49, "Sb": 28}, "density_g_per_cm3": 4.036, "youngs_modulus_gpa": 22.718, "mean_coordination": 2.694, "mean_bond_length_angstrom": 2.462, "formation_energy_ev_per_atom": -0.151, "static_dielectric_constant": 17.132, "refractive_index": 3.043, "tauc_gap_ev": 1.203, "bulk_modulus_gpa": 15.548, "shear_modulus_gpa": 9.04, "electronic_dielectric_constant": 9.285, "hse06_gap_between_levels_at_gamma_ev": 0.86, "failures": [], "structure_from_the_learned_potential": {"cubic_cell_side_angstrom": 13.786, "positions_angstrom": {"Ge": [[13.572, 9.363, 11.343], [12.859, 8.439, 3.945], [11.273, 7.728, 12.46], [4.222, 4.088, 0.613], [1.75, 10.446, 3.487], [10.413, 5.603, 4.346], [12.915, 11.117, 7.983], [12.439, 12.237, 4.525], [12.535, 7.06, 8.012], [10.725, 0.069, 8.969], [11.171, 3.438, 7.646], [3.98, 0.862, 0.012], [12.146, 2.996, 5.371], [1.572, 11.624, 7.311], [11.029, 1.698, 3.486], [13.662, 1.081, 7.456], [1.088, 2.933, 0.284], [6.599, 0.186, 7.486], [11.554, 8.259, 6.035], [2.082, 11.19, 0.088], [10.934, 5.443, 9.139]], "S": [[8.904, 12.06, 10.274], [9.203, 2.37, 7.757], [9.142, 3.012, 11.212], [4.547, 2.676, 12.634], [4.541, 6.761, 6.766], [0.056, 12.446, 13.568], [11.879, 13.74, 6.786], [12.783, 0.216, 2.822], [8.769, 6.087, 9.002], [0.508, 2.391, 5.769], [3.795, 9.97, 4.814], [13.259, 3.502, 1.639], [0.985, 8.158, 5.169], [8.41, 11.324, 13.769], [9.941, 5.965, 12.769], [2.614, 12.047, 2.166], [13.244, 7.018, 11.699], [9.134, 3.83, 4.345], [2.005, 8.611, 1.94], [13.243, 9.012, 9.004], [5.081, 9.758, 13.198], [5.511, 5.871, 0.336], [6.264, 1.931, 6.088], [3.326, 13.015, 12.423], [1.046, 12.221, 5.122], [2.116, 9.515, 10.892], [8.518, 12.89, 7.01], [11.192, 10.421, 6.586], [12.555, 5.173, 4.809], [10.794, 0.829, 13.638], [2.16, 4.912, 0.228], [4.85, 12.801, 6.791], [7.576, 3.086, 1.067], [12.152, 12.166, 9.85], [10.031, 9.001, 11.135], [12.637, 2.343, 9.053], [6.129, 4.134, 8.905], [9.612, 7.116, 5.799], [5.75, 13.728, 0.996], [5.329, 10.909, 10.176], [0.63, 2.201, 12.033], [9.348, 10.019, 3.258], [11.812, 8.913, 0.49], [5.691, 4.834, 3.903], [1.617, 0.023, 8.232], [2.29, 1.369, 1.433], [10.399, 6.282, 2.247], [13.152, 10.468, 2.95], [6.423, 0.785, 9.628]], "Sb": [[3.282, 8.149, 12.656], [5.511, 11.301, 3.548], [4.04, 3.076, 3.076], [5.667, 9.086, 1.706], [6.695, 12.668, 11.186], [7.276, 5.313, 2.062], [7.442, 9.476, 4.744], [8.128, 10.476, 7.405], [4.578, 6.823, 10.452], [2.047, 6.681, 3.466], [7.632, 4.953, 10.88], [1.264, 5.986, 8.329], [10.964, 12.777, 1.485], [3.88, 3.058, 8.637], [9.248, 13.518, 3.664], [7.633, 3.933, 6.731], [4.667, 7.519, 4.332], [0.882, 13.522, 11.624], [11.239, 4.215, 11.586], [8.54, 9.137, 1.094], [3.013, 4.802, 6.368], [2.948, 8.353, 8.595], [10.337, 11.251, 12.119], [12.744, 6.932, 1.711], [5.275, 10.596, 7.753], [6.648, 1.492, 2.707], [10.85, 2.947, 1.059], [2.542, 4.711, 10.628]]}}, "structure_relaxed_by_dft": {"cubic_cell_side_angstrom": 13.885, "positions_angstrom": {"Ge": [[13.67, 9.452, 11.306], [12.811, 8.528, 4.027], [11.346, 7.818, 12.56], [4.22, 4.007, 0.722], [1.675, 10.384, 3.394], [10.456, 5.674, 4.313], [12.968, 11.088, 7.994], [12.399, 12.308, 4.519], [12.956, 6.982, 7.716], [10.852, 0.075, 8.966], [11.254, 3.454, 7.743], [3.834, 0.765, 13.829], [12.233, 3.038, 5.461], [1.433, 11.729, 7.257], [11.243, 1.579, 3.598], [13.761, 1.05, 7.51], [1.069, 2.975, 0.372], [6.589, 0.199, 7.537], [11.489, 8.309, 6.11], [1.987, 11.291, 13.817], [11.196, 5.602, 9.079]], "S": [[8.91, 12.193, 10.363], [9.295, 2.347, 7.756], [9.288, 3.138, 11.229], [4.571, 2.612, 12.842], [4.621, 6.805, 6.777], [0.007, 12.692, 13.565], [11.958, 13.854, 6.774], [13.01, 0.196, 2.853], [9.011, 6.226, 9.028], [0.512, 2.457, 5.911], [3.999, 9.917, 4.977], [13.286, 3.553, 1.672], [0.867, 8.248, 5.246], [8.524, 11.505, 0.043], [10.093, 5.993, 12.837], [2.623, 11.999, 1.97], [13.319, 7.142, 11.77], [9.251, 3.824, 4.345], [1.735, 8.358, 1.765], [13.335, 9.025, 8.958], [5.136, 10.258, 13.276], [5.602, 5.716, 0.543], [6.232, 1.994, 6.203], [3.193, 13.205, 12.25], [0.765, 12.389, 5.182], [2.164, 9.537, 10.867], [8.491, 12.987, 7.031], [11.288, 10.604, 6.454], [12.584, 5.233, 4.898], [10.836, 0.871, 13.793], [2.18, 4.924, 0.465], [4.831, 12.896, 6.848], [7.616, 2.776, 1.297], [12.201, 12.183, 9.818], [10.035, 9.08, 11.268], [12.635, 2.204, 9.153], [6.387, 4.262, 8.951], [9.54, 7.155, 5.747], [5.555, 13.611, 0.91], [5.299, 11.219, 10.208], [0.736, 2.455, 12.134], [9.358, 9.977, 3.248], [11.84, 9.004, 0.502], [5.685, 4.561, 4.056], [1.591, 13.864, 8.318], [2.193, 1.27, 1.407], [10.462, 6.352, 2.234], [12.921, 10.57, 3.009], [6.538, 0.875, 9.66]], "Sb": [[3.65, 8.392, 12.557], [5.512, 11.353, 3.572], [4.025, 2.883, 3.145], [5.599, 9.279, 1.588], [6.731, 12.879, 11.259], [7.345, 5.01, 2.286], [7.429, 9.538, 4.715], [8.113, 10.562, 7.35], [5.101, 7.479, 10.22], [1.932, 6.726, 3.589], [7.838, 5.105, 10.895], [1.377, 5.753, 9.054], [11.313, 12.858, 1.406], [4.137, 3.283, 9.048], [9.748, 13.226, 3.814], [7.756, 3.928, 6.709], [4.661, 7.519, 4.373], [0.775, 13.883, 11.642], [11.413, 4.332, 11.514], [8.502, 9.262, 1.037], [3.004, 4.876, 6.813], [2.804, 8.327, 8.643], [10.352, 11.356, 12.165], [12.914, 7.094, 1.739], [5.232, 10.675, 7.826], [6.365, 1.169, 2.735], [10.853, 2.904, 1.256], [3.476, 5.237, 11.044]]}}, "run_times": ["melt and quench on a learned NEP in LAMMPS, and an anneal on PET-MAD-S 1.6, 6 runs (98 to 102 atoms): 728 to 781 s each on 4 vCPUs (Intel Xeon).", "r²SCAN+rVV10 relaxation in VASP, 6 runs (98 to 102 atoms): 571 to 1,803 s each on 16 vCPUs (AMD EPYC).", "r²SCAN response to a field in VASP, with no result: 5,773 s on 16 vCPUs (AMD EPYC).", "r²SCAN+rVV10 elastic constants in VASP, 6 runs (98 to 102 atoms): 699 to 1,225 s each on 16 vCPUs (AMD EPYC, Intel Xeon).", "HSE06 levels in VASP, 4 runs (98 to 102 atoms): 153 to 203 s each on 16 vCPUs (AMD EPYC, Intel Xeon).", "r²SCAN optical spectrum in VASP, 4 runs (98 to 102 atoms): 574 to 751 s each on 16 vCPUs (AMD EPYC).", "r²SCAN response to a field in VASP, 3 runs (98 to 102 atoms): 2,226 to 4,170 s each on 16 vCPUs (AMD EPYC).", "r²SCAN+rVV10 force constants in VASP, 3 runs (98 to 102 atoms): 678 to 908 s each on 16 vCPUs (AMD EPYC)."]}